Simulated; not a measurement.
{"formula": "ScN", "space_group": "Fm-3m", "property": "relaxed structure and ground state", "method": {"name": "BEEF-vdW", "program": "VASP 6.6.1", "in_general": "The crystal is relaxed with density functional theory in VASP, a plane-wave PAW code, using BEEF-vdW, a nonlocal van der Waals functional that was trained on molecules, solids and surfaces, with spin. DFT starts from a learned potential's guess (PET-MAD or PET-OMat) where that lies near the starting structure, and from the starting structure too where the guess goes far. A few collinear magnetic orders are tried wherever a moment survives, and the relaxation keeps the starting symmetry unless such an order lowers it. All this is at 0 K, for perfectly ordered crystals, without zero-point energy, spin–orbit coupling or a Hubbard U. VASP gives the energies, forces and stresses, and our own optimiser moves the atoms and the cell, with the stress corrected for the finite cutoff."}, "structure": {"cell": {"a": 4.517}, "sites": [["Sc", "4a", 0, 0, 0], ["N", "4b", 0.5, 0.5, 0.5]], "relaxed_in": "BEEF-vdW", "starting_structure": "a measured one from the Crystallography Open Database", "before_relaxation": {"space_group": "Fm-3m", "cell": {"a": 4.5}, "sites": [["Sc", "4a", 0, 0, 0], ["N", "4b", 0.5, 0.5, 0.5]]}}, "values": {"volume_Å3_per_atom": 11.52, "density_g_per_cm3": 4.25, "formation_energy_eV_per_atom": -1.885, "band_gap_eV": 0.09, "least_direct_gap_eV": 1.0, "magnetic_order": "none"}, "measured": ["Measured at an unlisted temperature: a = 4.500 Å (Schuster and Bauer, Journal of the Less-Common Metals 109, 345, 1985; COD 1539297). The relaxed volume is 1.1% larger."], "notes_on_the_results": {"notes": ["Relaxed ScN: space group Fm-3m, 2 atoms in the primitive cell, 11.52 Å³ per atom, 4.25 g/cm³", "Neighbours: Sc has 6 N at 2.26 Å and 12 Sc at 3.19 Å [ScN₆ octahedron]. N has 6 Sc at 2.26 Å.", "Formation energy: −1.885 eV per atom, from hcp Sc (space group P6_3/mmc, ferromagnetic in BEEF-vdW, unlike the real metal) and N₂ molecules.", "Magnetism: no moments. No lower state came from starting with parallel spins.", "Band gap (BEEF-vdW): 0.09 eV, indirect, from Γ to X. The least direct gap is 1.00 eV, at X."]}, "run_times": {"this_calculation": ["VASP, BEEF-vdW single point, 4 runs (2 atoms): from 12 s (12×12×12 k-mesh, light settings) to 37 s (12×12×12 k-mesh, spin-polarised, light settings) on 16 vCPUs (AMD EPYC), summing to 87 s.", "The learned potential PET-OMat, finite-difference Hessian to precondition DFT's relaxation, 2 runs (2 atoms): 7 to 8 s each on 4 vCPUs (Intel Xeon).", "VASP, BEEF-vdW relaxation, 2 runs (2 atoms): 31 s (7×7×7 k-mesh, 2 steps) and 71 s (17×17×17 k-mesh, 3 steps) on 16 vCPUs (AMD EPYC).", "VASP, BEEF-vdW single point with band energies (2 atoms, 10×10×10 k-mesh, bands at 190 k-points): 20 s on 16 vCPUs (Intel Xeon).", "Together these used 57 vCPU-minutes."]}}